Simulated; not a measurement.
{"subject": "β-Ga₂O₃ with F on 1.67% of the O sites (9.5×10²⁰ cm⁻³)", "series": ["Dopants on 1.67% of the O sites of β-Ga₂O₃ (9.5×10²⁰ cm⁻³)", "F on O in β-Ga₂O₃"], "host": {"name": "β-Ga₂O₃", "space_group": "C2/m", "conventional_vectors_ang": {"a": [12.256, 0.0, 0.005], "b": [0.0, 3.04, 0.0], "c": [-1.389, 0.0, 5.641]}, "about": "Its lattice was relaxed beforehand in our DFT code, with r²SCAN.", "conduction_edge_at": "Γ", "valence_edge_at": "a point 0.70 Å⁻¹ from Γ"}, "cell": {"about": "One neutral dopant in a periodic cell with the undoped lattice, so the dopants form an ordered array, all of them substitutional, with no pairs, clusters or compensating defects. It doesn't show whether so much can be dissolved, or how much of it would be active in a real sample. In particular, one neutral dopant can't form a negative DX centre by taking another's electron.", "formula": "Ga40O59F", "nearest_dopants_apart_ang": 10.6, "vectors_ang": [[4.74, 7.599, 5.643], [-4.74, 7.599, -5.643], [-2.777, 0.0, 11.282]]}, "structure": {"method": "r²SCAN in VASP 6.6.1 (our patched build), on a k-mesh of 3×3×3, through Γ, with our own optimiser. PBEsol first relaxed 13 starts with no symmetry in a cell of 60 atoms: the dopant on each of the 3 distinct sites, and on the best one or two, with its neighbours moved out or in, with a bond broken in either of two ways, and shaken. r²SCAN then relaxed the lowest few there, each with the symmetry that it nearly had, and the best once more with no symmetry and a bond stretched. The lowest, and up to three others that might be lower at this concentration, were then relaxed in this cell. A form with less symmetry is taken only if it's lower by about 0.03 eV. In r²SCAN, a dopant whose valence differs from the replaced atom's began with a moment, and unless one is given lost it, or was lower without it. A hybrid's own relaxation, which wasn't run, might trap a carrier that this leaves free.", "site": "O 4i, beside 3 Ga (1 of them tetrahedral)", "point_group": "m", "keeps_the_site's_symmetry": true, "dopant's_move_ang": 0.11, "bonds_ang": ["Ga 1.933", "Ga 2.170", "Ga 2.170"], "the_replaced_atom's_bonds_ang": ["Ga 1.836", "Ga 1.945", "Ga 1.945"], "atoms_near_the_dopant_ang": ["F 0.000 0.000 0.000", "Ga -0.542 0.000 -1.856", "Ga -0.404 1.621 1.384", "Ga -0.404 -1.621 1.384", "O -0.552 0.000 2.595", "O -2.250 -1.510 0.912", "O -2.250 1.510 0.912", "O 1.494 1.503 1.937", "O 1.494 -1.503 1.937", "O -1.490 1.536 -1.919", "O -1.490 -1.536 -1.919", "O 2.346 1.508 -1.123", "O 2.346 -1.508 -1.123", "O -0.005 3.035 0.134", "O -0.005 -3.035 0.134", "O 0.867 0.000 -3.014", "Ga 2.856 1.523 0.643", "Ga 2.856 -1.523 0.643", "Ga -3.283 0.000 0.649", "Ga -0.460 3.048 -1.647", "Ga -0.460 -3.048 -1.647", "Ga 2.751 0.000 -2.286", "Ga 1.367 0.000 3.350", "O -3.754 0.000 -1.123", "O 3.850 0.000 0.938", "O -0.545 3.070 2.702", "O -0.545 -3.070 2.702"], "other_forms": [{"energy_over_it_eV": 0.2, "site": "O 4i, beside 4 Ga", "point_group": "m", "keeps_the_site's_symmetry": true, "dopant's_move_ang": 0.16, "bonds_ang": ["Ga 1.943", "Ga 2.193", "Ga 2.305", "Ga 2.305"]}], "notes": ["Another site or form lies close, and the other methods might prefer it."]}, "lattice_strain": {"method": "r²SCAN in VASP 6.6.1 (our patched build): the doped cell's stress, less the undoped cell's and corrected for the plane waves' cutoff and the forces left on its atoms, over the host's stiffness. This is the strain that would free the cell, to first order, averaged over the dopant's orientations. It includes the free carriers' own effect. The bands below are at the undoped lattice, and the gap's further change is the undoped host's under this strain, in r²SCAN.", "known_error": "Against measured lattices, for 17 dopants in Si, Ge, diamond, GaAs, GaSb and two oxides, the median error in the strain over the dopants' density was 0.25 Å³, or 9%, with every sign right, which passed our check. In those oxides, Nb's in SrTiO₃ was 1% too large, and Sn's in In₂O₃ 37% too small. It has no layered host.", "mean_linear_strain_percent": 0.244, "by_axis_percent": {"along a": 0.172, "along b": 0.272, "normal to a and b": 0.288}, "linear_strain_over_the_dopants'_density_ang3": 2.56, "gap's_further_change_eV": -0.058}, "bands": {"method": "Each method is a self-consistent run in VASP 6.6.1 (our patched build) on the structure above, with a Gaussian smearing of 0.08 eV and no spin–orbit coupling. Our own script unfolds its orbitals by projecting them on the host's Bloch states. A doped cell's band edge is where most of the weight of the host's edge state has gone, so the dopant's own states may lie in the gap beyond it. Where the dopant splits degenerate states, an edge or valley is the mean of those that fold onto one k-point of the cell. Changes are from the same cell with no dopant, and an edge's own shift is against the mean potential at the cores of the host's atoms beyond the dopant's neighbours. A share on an atom is that of the weight within all the atoms' spheres. Carriers count as free where over half of their orbital (or 35%, if that gives a whole number of them) lies on the host's few states nearest the edge, or nearly all on its nearest dozen, and the edge itself holds some. Two filled orbitals that share one such state evenly count as one. The plane waves reach 430 eV, with the PAW files F, Ga_d_GW and O_GW. The undoped host's Fermi surface for that many carriers comes from fine k-meshes of its primitive cell, in the same method, at 0 K, and gives the rigid bands' values. The unfolded band's shift and slope at one pair of k-points then give the values with the dopant, and those with the same carriers in a uniform background in its place. Those points lie away from the array's Bragg planes, on HSE06's surface for the nearest of 0.5, 1, 2 or 3 carriers in the cell. An ordered array also slows an orbital just by mixing in the host's states that it folds nearby, as a random alloy wouldn't. So the slope is divided by that which the same mixture of up to 14 of the nearest would have in the rigid bands. The Fermi level and the edges keep the array's repulsion between those states, except among nearly level ones, whose mean is taken. The optical mass is ne²/ε₀ωp², with ωp unscreened, so a measured plasma edge lies lower by about √ε∞. It has no enhancement by phonons. None of these functionals has the carriers' dynamical screening, which narrows a real doped crystal's gap, and only the hybrid has part of their exchange. The absorption edge is the lowest vertical transition that the carriers don't block, whether or not it's allowed, with no excitons or band tails. The band that holds no carriers is taken to shift as its edge does. The array folds host states near the conduction edge onto each other, and the dopant's self-consistent potential mixes them. The scattering potential is the root-mean-square matrix element between those that first become nearly level, about 1.19 eV from the edge and 0.67 Å⁻¹ apart, times the cell's volume. Where a second band is nearly level at the same wavevector, the mean includes the element with it too, which may be zero by symmetry. In the Born approximation the rate of scattering between them goes as its square. It isn't a mobility, and says nothing of scattering between other states. It's left out where the dopant mixes them strongly with further levels.", "known_error": "The masses missed our check against measured plasma energies: for 10 pairs of host and dopant, HSE06's median error was 32%, and the meta-GGAs' 19 to 34%. In HSE06, Mo in In₂O₃ got no mass, and counts as a miss. P in Ge was within 1%, Sn in In₂O₃ about 10% too light, C in GaAs 45% too heavy, and Nb in SrTiO₃ 65% too light. Two labs' masses for Al in ZnO themselves differ by a factor of 1.8. The rise of the absorption edge, or of the Fermi level over the valence edge, missed our check: for 10 donors in oxides and GaN, HSE06's was always above the measured one, by a median of 0.24 eV, or 82%, and the meta-GGAs' by 0.23 to 0.29 eV. It had the right order in 39 of the 41 pairs of one lab's samples that differ by over 0.05 eV. The gap's narrowing by carriers missed our check: for Si in β-Ga₂O₃ and Zn in GaAs, HSE06 gave only about 12% of that inferred from measurements, and the meta-GGAs about 5%. In our tests on F in ZnO and Al in Si, a cutoff of 620 eV with finer grids moved the meta-GGAs' change of gap, Fermi level and mass by at most 1%. For Al in 54 atoms of Si, a finer k-mesh moved HSE06's by 3%, 1% and under 1%. The array's shape matters. For 147 dopants in two shapes of cell, scaled to one concentration, r²SCAN's change of gap differed by a median of 0.012 eV (28% of it), and for one in ten by over 0.04 eV, or more than its own size. Between two shapes of cell, for 120 donors and acceptors in r²SCAN, the dopant's effect on the Fermi level differed by a median of 0.006 eV (2% of its depth), and for one in ten by over 0.04 eV (9%). Its effect on the mass differed by under 4% of the mass for nine in ten.", "HSE06, a screened hybrid": {"k_mesh": "2×2×2, shifted off Γ", "spin": "It was run without spin.", "outcome": "Each dopant gives 1 free electron to the host's conduction band, or 9.5×10²⁰ cm⁻³.", "undoped_gap_eV": 4.151, "gap_change_eV": -0.155, "conduction_edge": {"shift_eV": -0.181, "weight_kept_percent": 99, "on_the_dopant_percent": 0.5}, "valence_edge": {"shift_eV": -0.026, "weight_kept_percent": 95, "on_the_dopant_percent": 0.1}, "free_electrons": {"with_the_dopant": {"fermi_level_above_the_conduction_edge_eV": 1.062, "fermi_level_above_the_valence_edge_eV": 5.057, "absorption_edge's_rise_eV": 0.916, "optical_mass_in_electron_masses": 0.405, "unscreened_plasma_energy_eV": 1.8}, "undoped_in_a_uniform_background": {"gap_change_eV": -0.108, "fermi_level_above_the_conduction_edge_eV": 1.071, "absorption_edge's_rise_eV": 0.973, "optical_mass_in_electron_masses": 0.403, "unscreened_plasma_energy_eV": 1.8}, "undoped_with_rigid_bands": {"fermi_level_above_the_conduction_edge_eV": 1.044, "absorption_edge's_rise_eV": 1.053, "optical_mass_in_electron_masses": 0.412, "optical_mass_by_axis": {"along a": 0.423, "along b": 0.41, "normal to a and b": 0.404}, "unscreened_plasma_energy_eV": 1.78, "states_at_the_fermi_level_per_eV_cm3": 1.7e+21}}, "band_at_the_fermi_surface": {"slope_over_the_undoped_band's": 1.02, "with_only_the_seven_nearest_put_down_to_the_array": 1.02, "with_the_array's_own_slowing": 1.01, "weight_kept_percent": 98, "on_the_dopant_percent": 0.7, "mostly_in_its_shell": "s", "on_the_replaced_atom_when_undoped_percent": 0.9}, "scattering_potential_for_electrons_eV_ang3": 59.0}, "r²SCAN, a meta-GGA": {"k_mesh": "3×3×3, through Γ", "spin": "It was run without spin.", "outcome": "Each dopant gives 1 free electron to the host's conduction band, or 9.5×10²⁰ cm⁻³.", "undoped_gap_eV": 2.964, "gap_change_eV": -0.059, "conduction_edge": {"shift_eV": -0.085, "weight_kept_percent": 99, "on_the_dopant_percent": 0.5}, "valence_edge": {"shift_eV": -0.027, "weight_kept_percent": 95, "on_the_dopant_percent": 0.1}, "free_electrons": {"with_the_dopant": {"fermi_level_above_the_conduction_edge_eV": 1.036, "fermi_level_above_the_valence_edge_eV": 3.942, "absorption_edge's_rise_eV": 0.98, "optical_mass_in_electron_masses": 0.427, "unscreened_plasma_energy_eV": 1.75}, "undoped_in_a_uniform_background": {"gap_change_eV": -0.012, "fermi_level_above_the_conduction_edge_eV": 1.046, "absorption_edge's_rise_eV": 1.036, "optical_mass_in_electron_masses": 0.425, "unscreened_plasma_energy_eV": 1.76}, "undoped_with_rigid_bands": {"fermi_level_above_the_conduction_edge_eV": 1.043, "absorption_edge's_rise_eV": 1.045, "optical_mass_in_electron_masses": 0.425, "optical_mass_by_axis": {"along a": 0.436, "along b": 0.424, "normal to a and b": 0.416}, "unscreened_plasma_energy_eV": 1.76, "states_at_the_fermi_level_per_eV_cm3": 1.7e+21}, "rigid_bands'_change_with_spin_orbit_coupling": {"fermi_level's_depth_eV": 0.0, "optical_mass_percent": 0}}, "band_at_the_fermi_surface": {"slope_over_the_undoped_band's": 1.0, "with_only_the_seven_nearest_put_down_to_the_array": 0.99, "with_the_array's_own_slowing": 0.99, "weight_kept_percent": 98, "on_the_dopant_percent": 0.7, "mostly_in_its_shell": "s", "on_the_replaced_atom_when_undoped_percent": 0.9}, "scattering_potential_for_electrons_eV_ang3": 52.0}, "TASK, a meta-GGA made for band gaps": {"k_mesh": "3×3×3, through Γ", "spin": "It was run without spin.", "outcome": "Each dopant gives 1 free electron to the host's conduction band, or 9.5×10²⁰ cm⁻³.", "undoped_gap_eV": 4.059, "gap_change_eV": -0.077, "conduction_edge": {"shift_eV": -0.103, "weight_kept_percent": 99, "on_the_dopant_percent": 0.5}, "valence_edge": {"shift_eV": -0.026, "weight_kept_percent": 95, "on_the_dopant_percent": 0.1}, "free_electrons": {"with_the_dopant": {"fermi_level_above_the_conduction_edge_eV": 0.965, "fermi_level_above_the_valence_edge_eV": 4.947, "absorption_edge's_rise_eV": 0.891, "optical_mass_in_electron_masses": 0.44, "unscreened_plasma_energy_eV": 1.73}, "undoped_in_a_uniform_background": {"gap_change_eV": -0.034, "fermi_level_above_the_conduction_edge_eV": 0.976, "absorption_edge's_rise_eV": 0.945, "optical_mass_in_electron_masses": 0.437, "unscreened_plasma_energy_eV": 1.73}, "undoped_with_rigid_bands": {"fermi_level_above_the_conduction_edge_eV": 0.971, "absorption_edge's_rise_eV": 0.974, "optical_mass_in_electron_masses": 0.438, "optical_mass_by_axis": {"along a": 0.456, "along b": 0.433, "normal to a and b": 0.427}, "unscreened_plasma_energy_eV": 1.73, "states_at_the_fermi_level_per_eV_cm3": 1.8e+21}}, "band_at_the_fermi_surface": {"slope_over_the_undoped_band's": 1.0, "with_only_the_seven_nearest_put_down_to_the_array": 1.0, "with_the_array's_own_slowing": 0.99, "weight_kept_percent": 99, "on_the_dopant_percent": 0.7, "mostly_in_its_shell": "s", "on_the_replaced_atom_when_undoped_percent": 0.8}, "scattering_potential_for_electrons_eV_ang3": 53.0}, "LAK, a meta-GGA made for gaps and bonding": {"k_mesh": "3×3×3, through Γ", "spin": "It was run without spin.", "outcome": "Each dopant gives 1 free electron to the host's conduction band, or 9.5×10²⁰ cm⁻³.", "undoped_gap_eV": 3.245, "gap_change_eV": -0.06, "conduction_edge": {"shift_eV": -0.085, "weight_kept_percent": 99, "on_the_dopant_percent": 0.5}, "valence_edge": {"shift_eV": -0.025, "weight_kept_percent": 95, "on_the_dopant_percent": 0.1}, "free_electrons": {"with_the_dopant": {"fermi_level_above_the_conduction_edge_eV": 1.016, "fermi_level_above_the_valence_edge_eV": 4.201, "absorption_edge's_rise_eV": 0.958, "optical_mass_in_electron_masses": 0.429, "unscreened_plasma_energy_eV": 1.75}, "undoped_in_a_uniform_background": {"gap_change_eV": -0.005, "fermi_level_above_the_conduction_edge_eV": 1.026, "absorption_edge's_rise_eV": 1.023, "optical_mass_in_electron_masses": 0.426, "unscreened_plasma_energy_eV": 1.75}, "undoped_with_rigid_bands": {"fermi_level_above_the_conduction_edge_eV": 1.024, "absorption_edge's_rise_eV": 1.026, "optical_mass_in_electron_masses": 0.427, "optical_mass_by_axis": {"along a": 0.436, "along b": 0.425, "normal to a and b": 0.419}, "unscreened_plasma_energy_eV": 1.75, "states_at_the_fermi_level_per_eV_cm3": 1.7e+21}}, "band_at_the_fermi_surface": {"slope_over_the_undoped_band's": 1.0, "with_only_the_seven_nearest_put_down_to_the_array": 0.99, "with_the_array's_own_slowing": 0.99, "weight_kept_percent": 98, "on_the_dopant_percent": 0.7, "mostly_in_its_shell": "s", "on_the_replaced_atom_when_undoped_percent": 0.8}, "scattering_potential_for_electrons_eV_ang3": 59.0}, "agreement": "The methods agree on the number of free carriers. At the undoped lattice the gap narrows in HSE06, r²SCAN, TASK and LAK. Against the rigid bands', the optical mass changes by no more than 8% in HSE06, r²SCAN, TASK and LAK."}, "run_times": ["PBEsol relaxation of a doped cell in VASP, 13 runs (60 atoms): 181 to 527 s each on 8 vCPUs (AMD EPYC, Intel Xeon).", "r²SCAN relaxation of a doped cell in VASP, 8 runs (60 to 100 atoms): 643 to 3,337 s each on 32 vCPUs (AMD EPYC, Intel Xeon).", "r²SCAN bands of the doped cell in VASP (100 atoms): 1,514 s on 32 vCPUs (AMD EPYC).", "r²SCAN bands of the undoped cell in VASP (100 atoms): 1,295 s on 32 vCPUs (AMD EPYC).", "r²SCAN bands of the undoped cell with carriers in a uniform background in VASP (100 atoms): 778 s on 32 vCPUs (Intel Xeon).", "TASK bands of the doped cell in VASP (100 atoms): 842 s on 32 vCPUs (AMD EPYC).", "TASK bands of the undoped cell in VASP (100 atoms): 990 s on 32 vCPUs (AMD EPYC).", "TASK bands of the undoped cell with carriers in a uniform background in VASP (100 atoms): 1,483 s on 32 vCPUs (AMD EPYC).", "LAK bands of the doped cell in VASP (100 atoms): 1,282 s on 32 vCPUs (AMD EPYC).", "LAK bands of the undoped cell in VASP (100 atoms): 1,536 s on 32 vCPUs (AMD EPYC).", "LAK bands of the undoped cell with carriers in a uniform background in VASP (100 atoms): 1,179 s on 32 vCPUs (AMD EPYC).", "HSE06 bands of the doped cell in VASP (100 atoms): 12,966 s on 32 vCPUs (AMD EPYC).", "HSE06 bands of the undoped cell in VASP (100 atoms): 15,201 s on 32 vCPUs (AMD EPYC).", "HSE06 bands of the undoped cell with carriers in a uniform background in VASP (100 atoms): 10,836 s on 32 vCPUs (AMD EPYC).", "r²SCAN stress of the doped cell in VASP (100 atoms): 991 s on 32 vCPUs (Intel Xeon).", "r²SCAN stress of the undoped cell in VASP (100 atoms): 1,698 s on 32 vCPUs (AMD EPYC)."]}